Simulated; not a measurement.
{"formula": "V5Ru4Pt", "space_group": "P4/mmm", "property": "Bader charges", "method": {"name": "r²SCAN, with Bader's analysis of the density", "program": "our DFT code", "known_error": "In our tests on over 100 crystals, our DFT code's and VASP's mean charges of an element differed by 0.01 e in the median, and by about 0.3 e at most, in perchlorates, where our DFT code's match a calculation with all the electrons."}, "notes": ["A Bader charge is not an oxidation state: in a salt it's usually smaller, and in an alloy it also counts how the atoms share the space.", "Our own script averages the atoms' charges, and gives any maximum of the density on a bond between two like atoms of a non-metal or metalloid to those atoms.", "Electrons between the atoms, as in an electride, count as an atom's unless the density has a maximum there.", "The values leave out spin–orbit coupling.", "The remaining notes are on the crystal's structure and ground state.", "r²SCAN can give a metal moments that are too large, or that the real one lacks, and can choose the wrong order."], "caution": "The crystal's structure or ground state is in some doubt; see the notes after the results.", "values": {"mean_charges_e": {"V": 1.12, "Ru": -1.1, "Pt": -1.18}, "mean_basin_volumes_Å3": {"V": 9.6, "Ru": 17.4, "Pt": 20.5}}, "structure": {"cell": {"a": 2.903, "c": 16.363}, "sites": [["V", "1a", 0, 0, 0], ["V", "2g", 0, 0, 0.1921], ["V", "2g", 0, 0, 0.3878], ["Ru", "2h", 0.5, 0.5, 0.0951], ["Ru", "2h", 0.5, 0.5, 0.278], ["Pt", "1d", 0.5, 0.5, 0.5]], "relaxed_in": "r²SCAN", "starting_structure": "a calculated one from the Alexandria database"}, "ground_state": {"method": "r²SCAN", "program": "our DFT code", "energy_above_hull_meV_per_atom": 77, "magnetic_order": "ferrimagnetic", "kind_of_order_is_decided_in_this_method": false}, "notes_on_the_results": {"notes": ["The remaining notes are on the crystal's structure and ground state.", "The magnetic order is undecided, since the runs disagree on how the lowest states rank.", "Against the structure on which the magnetic orders were first compared, the lowest one's relaxation shifts atoms by up to 0.13 Å."]}, "run_times": {"this_property": ["Our DFT code, r²SCAN single point with Bader charges (20 atoms, 324 k-points, spin-polarised): 81 s on 16 vCPUs (Intel Xeon)."]}}